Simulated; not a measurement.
{"formula": "SrRhO2", "space_group": "Cmcm", "property": "magnetic ordering temperature, exchange couplings and magnons", "method": {"name": "r²SCAN linear response, with a classical Monte Carlo", "program": "The DFT code and UppASD 6.0.2"}, "notes": ["These values belong to the calculated collinear order, which may well not be the real one, and another order would have others.", "The spins are turned slightly, with all the electrons free to relax, and the energy is mapped on E = −Σ J e·e over pairs of unit vectors, so a positive J favours parallel spins.", "The model leaves out anisotropy, which can hold a collinear order against a small gain.", "The Curie–Weiss temperature is much rougher than an ordering temperature, and can have the wrong sign where couplings compete.", "A coupling's neighbours are the number of such pairs that an atom of its first site has, on average.", "The remaining notes are on the crystal's structure and ground state.", "Without a U, r²SCAN can turn an insulating oxide or halide with moments into a metal.", "r²SCAN can give a metal moments that are too large, or that the real one lacks, and can choose the wrong order."], "caution": "Some of these results are doubtful; see the notes after them.", "values": {"curie_temperature_K": null, "mean_field_temperature_K": null, "curie_weiss_temperature_K": 94, "model_keeps_the_order": false, "magnon_bandwidth_meV": null, "mean_spins_with_what_they_induce_μB": {"Rh": 0.4}, "chief_couplings": [{"pair": "Rh–Rh", "distance_Å": 2.49, "neighbours": 2, "J_meV": 12.1}, {"pair": "Rh–Rh", "distance_Å": 4.99, "neighbours": 2, "J_meV": -0.44}, {"pair": "Rh–Rh", "distance_Å": 6.11, "neighbours": 4, "J_meV": -0.25}, {"pair": "Rh–Rh", "distance_Å": 7.49, "neighbours": 2, "J_meV": 3.0}, {"pair": "Rh–Rh", "distance_Å": 7.49, "neighbours": 4, "J_meV": -0.3}, {"pair": "Rh–Rh", "distance_Å": 9.09, "neighbours": 8, "J_meV": -0.03}, {"pair": "Rh–Rh", "distance_Å": 9.98, "neighbours": 2, "J_meV": -1.8}, {"pair": "Rh–Rh", "distance_Å": 14.97, "neighbours": 2, "J_meV": 2.2}, {"pair": "Rh–Rh", "distance_Å": 22.45, "neighbours": 2, "J_meV": 1.6}]}, "structure": {"cell": {"a": 5.582, "b": 8.685, "c": 4.989}, "sites": [["Sr", "4c", 0, 0.3492, 0.25], ["Rh", "4a", 0, 0, 0], ["O", "8g", 0.2391, 0.0984, 0.25]], "relaxed_in": "r²SCAN", "starting_structure": "a calculated one from the Alexandria database"}, "ground_state": {"method": "r²SCAN", "program": "dft", "energy_above_hull_meV_per_atom": 80, "magnetic_order": "ferromagnetic", "kind_of_order_is_decided_in_this_method": false}, "notes_on_the_results": {"notes": ["No d or f shell in it has a moment of over 0.25 μB, so the model takes the atoms with the largest moments for its spins. Such moments needn't act as rigid spins, so its temperatures may be far off.", "An oxide or a halide without a gap is often a false metal, whose couplings can be far from the real crystal's.", "In this calculation it is a metal.", "All of one atom's couplings add up to: Rh +24.4 meV. The model fades them out between 12 and 24 Å, and each sum is of the faded ones, though the chief couplings are given whole.", "Cooled in UppASD, the model ends in a spiral or canted state, 2.6 meV per spin below this order. That gain is 17.6% of the cooled state's energy. In that state the Rh–Rh pairs at 6.11 Å that are parallel in this order have a mean cosine of −1.00, and the Rh–Rh pairs at 7.49 Å that are parallel in this order have a mean cosine of −0.33.", "In a classical Monte Carlo (UppASD) the cooled state orders at 44 K, against 114 K in mean field. Since that state isn't the collinear order that was calculated, neither of its temperatures is given as a value. In one direction its order has next to no stiffness, since its layers or chains are hardly coupled or since couplings cancel, and a lone layer or chain of such spins never quite orders. So the Monte Carlo's figure is only an estimate: the temperature at which the order spreads across the finite sample that was simulated, or across one of its layers. Whether and where the real crystal orders would depend on its anisotropy and on quantum fluctuations, which are left out.", "The response is on a k-mesh of 720 points, with a smearing of 0.1 eV.", "A metal's distant couplings converge slowly. In our test on 142 metals of up to 16 atoms, by the force theorem, a k-mesh 1.5 times as fine, with the couplings faded out by 36 Å, changed the mean-field temperature by a median 1%. It changed those stiffnesses and magnon speeds that we would give as values by a median 3%, and one in ten by over 14%, and it reversed the order's stability against small turns in 9 of the metals.", "The remaining notes are on the crystal's structure and ground state.", "The magnetic order is undecided, since the lowest states are too close to rank with confidence."]}, "run_times": {"this_property": ["r²SCAN single point (8 atoms, 120 k-points, spin-polarised, light settings): 10 s on 4 vCPUs (Intel Xeon).", "r²SCAN single point with exchange couplings (8 atoms, 720 k-points, spin-polarised): 7.7 min on 8 vCPUs (Intel Xeon).", "UppASD, classical Heisenberg Monte Carlo temperature scan with the model's ground state (2 spins and 934 couplings per cell, supercells of some thousands of spins): 5.5 min on 2 vCPUs (AMD EPYC).", "Together these used 73 vCPU-minutes."]}}